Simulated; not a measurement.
{"step": "AlCl3* → AlCl2* + Cl*", "face": "NiAl(110)", "about": "Part of a network of reactions for the thermal atomic layer deposition of NiAl on itself. The slab was cut from the crystal at rev-vdW-DF2's lattice (a = 2.881 Å), and is 6.2 Å thick, with its lowest 50% of atoms held and Al and Ni outermost. In rev-vdW-DF2 it had the lowest surface energy of 8 endings of 5 low-index faces that aren't polar, each in its smallest cell, at chemical potentials midway between those of the film's equilibria with its two neighbouring solids. In rev-vdW-DF2's tests of this slab with Cl, CO and an adatom, a finer k-mesh than the energies' moved an energy of adsorption by up to 0.02 eV (1.2%), a wider cell (where the site was the same) by 0.01 eV (1.1%), and more held layers by 0.04 eV (2.9%), where the percentages are of those energies' mean size.", "method": "Plane-wave PAW DFT in our DFT code. rev-vdW-DF2 made the structures and vibrations, from starts that learned potentials proposed, and r²SCAN+rVV10, optB88-vdW and RPBE are single points on those structures. optB88-vdW is close kin to rev-vdW-DF2, so their agreement shows little, and RPBE has no dispersion, so it binds large fragments too weakly. A star marks what is adsorbed. Each fragment is alone in its cell on a clean face, where a film that grows is crowded and rough. Energies are electronic, with no zero-point energy unless they say so. The slab is Al32Ni32, with its lowest 32 atoms held, in a cell of 0.94 nm² by 22.5 Å, with a dipole correction. Its k-mesh is 2×2 shifted for structures and 3×3 for energies, which are extrapolated from a Gaussian smearing of 0.2 eV. Each energy had a search for lower electronic states. rev-vdW-DF2's also tested for a magnet, and the other methods have spin only where it found one. Wavenumbers are with the slab held still, so by the reduced mass the stretch of a bond to one of its atoms is too low, by up to about half where that atom is much the lighter. Reactants and products are each at their lowest found, and apart, from runs that aren't among those timed here. For a metal complex that any cycle doses, a whole silane, H2, O2, O3 and N2O, that is only among the forms in which it lands from the gas. Free molecules and solids were relaxed in rev-vdW-DF2 too, in cells and meshes of their own, and each method has one cutoff for them and the slab. Atoms count as bonded within 1.22 times the sum of their covalent radii plus 0.1 Å, and hollows of different stacking aren't told apart.", "search": "The learned potential PET-MAD began 18 scans and 40 guesses with the bonds half made, and refined the lowest, which it also tried at 24 other places. Another learned potential climbed from 32 copies of the lowest tops. DFT tried 4 of the lowest paths, and a lower one may exist. Moves between sites and conformers are taken to be faster than the step. One calculator jumped between all these structures, which is the likely cause of any warning on its trajectory's energy.", "known_errors": ["Against 15 barriers of small molecules on Ru, Rh, Ir and NiAl, derived from measurements (three are those of functionals that match molecular beams, one of them RPBE), the mean absolute error was 0.41 eV (46% of the mean size) in rev-vdW-DF2, 0.50 (55%) in r²SCAN+rVV10, 0.35 (39%) in optB88-vdW and 0.16 (18%) in RPBE. On average rev-vdW-DF2 put the 7 from the gas 0.56 eV (77%) too low, the 5 splittings on the surface 0.29 eV (31%) too low and the 3 recombinations 0.28 eV (22%) too high. In rev-vdW-DF2, 29 differences between them of over 0.2 eV (0.87 on average) were 58% off, and 86% had the right sign. So rev-vdW-DF2 missed our pass mark (0.2 eV and 25%, with differences under 50% off and 85% right in sign). RPBE met it. Trends between faces are barely tested. No measured case had a halogen, a precursor or a large ligand, or was on Mo or a silicide.", "In all 26 whole reactions that were checked against tabulated enthalpies (of metal halides, carbonyls and RuO₄), all four methods put the way from the gaseous precursor to the film too far uphill, by a mean 1.6 to 1.9 eV a molecule (47% to 57% of the mean size). Their spread doesn't show this error, and how it's shared among the steps is unknown.", "A random 162 steps were searched again on PET-MAD alone, about three times as hard and from another seed. In rev-vdW-DF2 its top was over 0.1 eV lower (about 14% of a typical barrier) in 24, and that much higher in 11. Only 10 of the lower ones were converged saddles that lead to the products, and those were at most 0.5 eV lower.", "As a test of the program alone, VASP made r²SCAN+rVV10 single points on the same structures for 1099 steps of smaller fragments without spin. Its barriers differed from our DFT code's by a mean 0.004 eV (0.6% of their mean size), and by at most 0.03."], "outcome": "The top is a saddle that was converged on DFT's forces, with a negative curvature along its mode. DFT relaxations from its two sides gave the structures before and after it. Those could stop at 0.05 eV/Å, so either may be a shelf and no true minimum.", "top_above_the_reactants_eV": {"rev-vdW-DF2": 0.35, "r²SCAN+rVV10": 0.31, "optB88-vdW": 0.4, "RPBE": 0.47, "range": "0.16 eV, 42% of their mean size (0.09 eV without RPBE)"}, "top_above_the_free_molecule_eV": {"rev-vdW-DF2": -1.34, "r²SCAN+rVV10": -1.52, "optB88-vdW": -1.33, "RPBE": -0.32, "range": "1.20 eV, 106% of their mean size (0.19 eV without RPBE)", "signs": "agree"}, "reaction_energy_eV": {"rev-vdW-DF2": 0.25, "r²SCAN+rVV10": 0.15, "optB88-vdW": 0.33, "RPBE": 0.35, "range": "0.20 eV, 74% of their mean size (0.18 eV without RPBE)", "signs": "agree"}, "rates": {"about": "By transition-state theory, at kT/h over the highest in free energy of the top and the two sides, with no tunnelling, diffusion or count of equivalent paths. Where two fragments meet, a constant is per site, and is to be multiplied by both coverages. The adsorbate's atoms vibrate harmonically on a rigid slab, with imaginary modes and those under 50 cm⁻¹ raised to that, which understates the entropy of what is loosely bound.", "°C": [200, 300, 400], "forward": {"rev-vdW-DF2_zero_point_change_to_the_top_eV": -0.02, "rev-vdW-DF2_prefactor_over_the_top_at_300_°C_per_s": "4.9e+12", "log10_rate_constant_per_s": {"rev-vdW-DF2": [9.1, 9.7, 10.2], "r²SCAN+rVV10": [9.5, 10.1, 10.5], "optB88-vdW": [8.5, 9.3, 9.8], "RPBE": [7.9, 8.7, 9.3], "range": [1.6, 1.4, 1.2], "range_without_RPBE": [1.0, 0.8, 0.7]}}, "backward": {"rev-vdW-DF2_zero_point_change_to_the_top_eV": -0.01, "rev-vdW-DF2_prefactor_over_the_top_at_300_°C_per_s": "2.0e+12", "log10_rate_constant_per_s": {"rev-vdW-DF2": [11.3, 11.5, 11.6], "r²SCAN+rVV10": [10.6, 10.9, 11.1], "optB88-vdW": [11.6, 11.7, 11.8], "RPBE": [11.1, 11.3, 11.5], "range": [1.0, 0.8, 0.7], "range_without_RPBE": [1.0, 0.8, 0.7]}}, "from_the_gas": {"about": "Of an ideal gas that is trapped at every collision, and then either leaves or takes this step, on 15 sites a nm².", "collisions_per_site_and_s_at_10_Pa": [7000.0, 6400.0, 5900.0], "log10_chance_per_collision": {"rev-vdW-DF2": [0.0, 0.0, 0.0], "r²SCAN+rVV10": [0.0, 0.0, 0.0], "optB88-vdW": [0.0, 0.0, 0.0], "RPBE": [-0.9, -1.3, -1.5], "range": [0.9, 1.3, 1.5], "range_without_RPBE": [0.0, 0.0, 0.0]}}}, "in_rev-vdW-DF2": {"apart": {"AlCl3*": "Al to 2 Al and 1 Ni; Cl to 1 Al (×2)", "AlCl2*": "Al to 2 Al and 2 Ni; Cl to 1 Al", "Cl*": "Cl to 1 Al and 2 Ni"}, "along_the_path": {"before": {"eV_against_the_top_on_the_structures_mesh": -0.36, "parting_Al1–Cl4_Å": 2.27, "bonded": "Al to 2 Al and 1 Ni; Cl to 1 Al (×2)"}, "top": {"eV_against_the_top_on_the_structures_mesh": 0.0, "parting_Al1–Cl4_Å": 2.91, "bonded": "Al to 2 Al and 2 Ni; Cl to 1 Al; Cl to 1 Al and 1 Ni"}, "after": {"eV_against_the_top_on_the_structures_mesh": -0.03, "parting_Al1–Cl4_Å": 3.38, "bonded": "Al to 2 Al and 2 Ni; Cl to 1 Al; Cl to 1 Al and 2 Ni"}}, "at_the_top": {"bonds_to_the_slab_Å": {"Al1–Ni(s)": [2.35, 2.62], "Al1–Al(s)": [2.88, 2.92], "Cl2–Al(s)": [2.62], "Cl4–Al(s)": [2.35], "Cl4–Ni(s)": [2.52]}, "own_bonds_Å": {"Al1–Cl2": 2.21, "Al1–Cl3": 2.12}, "bader_charge_e": -0.41, "bader_charges_e": {"Al1": 1.94, "Cl2": -0.83, "Cl3": -0.8, "Cl4": -0.73}, "work_function_eV": {"clean": 4.89, "with_it": 5.39}, "d_band_centre_of_the_bonded_atoms_when_clean_eV": -1.53, "largest_move_of_a_slab_atom_Å": 0.18, "wavenumbers_cm-1": "10i 43 60 70 82 98 114 123 195 226 404 518", "structure_Å": "Al1 0.00 0.00 1.94; Cl2 -1.43 1.50 2.72; Cl3 0.87 -1.14 3.49; Cl4 2.25 1.84 2.00; Al(s) -1.57 1.56 0.10; Al(s) 1.88 -0.94 -0.09; Ni(s) -0.64 -0.83 -0.16; Ni(s) 0.91 1.38 -0.09; Al(s) 3.53 1.50 0.05"}}, "run_times": ["a search for a fragment's poses with the learned potential PET-MAD (68 atoms): 430 s on 16 vCPUs (AMD EPYC).", "a search for a step's saddles with the learned potential PET-MAD (68 atoms): 495 s on 16 vCPUs (AMD EPYC).", "rev-vdW-DF2 search for a saddle and its ends in our DFT code, with the learned potential PET-MAD choosing the steps, 2 runs (68 atoms): 208 to 473 s each on 16 vCPUs (AMD EPYC).", "rev-vdW-DF2 relaxation of a slab in our DFT code (64 atoms): 23 s on 16 vCPUs (AMD EPYC).", "rev-vdW-DF2 single point on a slab in our DFT code, with a search for lower electronic states, 3 runs (64 to 68 atoms): 11 to 157 s each on 16 vCPUs (AMD EPYC).", "r²SCAN+rVV10 single point on a slab in our DFT code, with a search for lower electronic states, 2 runs (64 to 68 atoms): 71 to 118 s each on 16 vCPUs (AMD EPYC).", "optB88-vdW single point on a slab in our DFT code, with a search for lower electronic states, 2 runs (64 to 68 atoms): 18 to 34 s each on 16 vCPUs (AMD EPYC).", "RPBE single point on a slab in our DFT code, with a search for lower electronic states, 2 runs (64 to 68 atoms): 17 to 27 s each on 16 vCPUs (AMD EPYC).", "searches for saddles and their ends with a learned potential, and not DFT (68 atoms): 24 s on one shared H100.", "rev-vdW-DF2 force constants of an adsorbate by finite differences in our DFT code (68 atoms): 250 s on 16 vCPUs (AMD EPYC)."]}